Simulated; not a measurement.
{"formula": "RhI3", "space_group": "C2/m", "property": "orbital make-up of the electronic states", "method": {"name": "r²SCAN+rVV10, with Löwdin's projections of the states", "program": "our DFT code", "known_error": "In our tests on 61 crystals, our DFT code and VASP agreed within 0.05 eV on a centre and 1 point on a share nine times in ten, but another choice of orbitals often changes a share by 10 to 60% of itself, and typically moves a centre by 0.1 eV, or by 0.3 for an early metal's d and 0.7 for a metal's p."}, "notes": ["Our DFT code projects the states on free atoms' orbitals, made orthogonal by Löwdin's method, and our own script averages over energy, so counts and shares are approximate.", "A shell's centre is the mean energy of the middle 80% of its filled states, over all its element's atoms, and its marks are the means around their 10% and 90% points. Its count includes its share of the bonds, so a formally empty shell has one too.", "Energies are from the valence-band top, and states are counted down to −12 eV, or −17 for I 5p. A shell may have gaps between its marks, so its centre is a mean and needn't be a level. Weight in a distant band can pull a mark far out, and the centre too.", "The shares of the highest filled and the lowest empty state are means over any states that are degenerate with them. Those within 0.3 eV can differ, since a flatter band nearby can outweigh that state.", "The rest of the states lies in shells that aren't named, such as most elements' outer s, or in no orbital, as between the atoms. Most metals' empty p shells aren't projected on, so their neighbours' counts and shares take in part of that weight.", "These states are calculated without spin–orbit coupling, which would split I 5p.", "The remaining notes are on the crystal's structure and ground state.", "In our tests on compounds of Rh, Ir, Pd, Pt or Au with oxygen or a halogen, the gap in r²SCAN+rVV10 was typically 30 to 50% narrower than HSE06's, which may itself be too wide.", "With spin–orbit coupling a gap in r²SCAN+rVV10 is usually too narrow, so it needn't be nearer the real one than the gap without."], "structure": {"cell": {"a": 6.799, "b": 11.774, "c": 6.837, "beta": 107.87}, "sites": [["Rh", "4g", 0, 0.1666, 0], ["I", "4i", 0.2187, 0, 0.234], ["I", "8j", 0.2471, 0.3238, 0.2309]], "relaxed_in": "r²SCAN+rVV10", "starting_structure": "a calculated one from the Materials Project"}, "values": {"filled_shells": {"Rh 4d": {"electrons_per_atom": 8.0, "centre_eV": -2.33, "lower_mark_eV": -4.2, "upper_mark_eV": -0.5}, "I 5p": {"electrons_per_atom": 5.1, "centre_eV": -2.54, "lower_mark_eV": -4.5, "upper_mark_eV": -0.5}}, "shares_within_0.3_eV_of_the_valence_band_top_percent": {"I 5p": 71, "Rh 4d": 28, "the rest": 1}, "shares_within_0.3_eV_of_the_conduction_band_bottom_percent": {"I 5p": 50, "Rh 4d": 44, "the rest": 6}, "shares_of_the_highest_filled_state_percent": {"I 5p": 61, "Rh 4d": 39}, "shares_of_the_lowest_empty_state_percent": {"Rh 4d": 49, "I 5p": 44, "the rest": 7}}, "ground_state": {"method": "r²SCAN+rVV10", "program": "our DFT code", "energy_above_hull_meV_per_atom": 0, "magnetic_order": "none"}, "run_times": {"this_property": ["Our DFT code, r²SCAN+rVV10 single point with density of states (8 atoms, 100 k-points, 900-point k-mesh for the density of states): 36 s on 16 vCPUs (Intel Xeon)."]}}